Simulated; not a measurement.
{"formula": "AuInSe2", "space_group": "C2", "property": "effective masses", "method": {"name": "r²SCAN+rVV10 without spin–orbit coupling or phonons, as the bare bands' conductivity masses, averaged over each edge's carriers at 300 K", "program": "The DFT code and BoltzTraP2 26.3.1", "known_error": "In our tests against HSE06 with spin–orbit coupling, r²SCAN's mean masses were 8% off for the electrons of 12 semiconductors and 13% off for the holes of nine, which were mostly too light."}, "notes": ["A carrier's mass is the harmonic mean over directions.", "The distance to the next band is the least at one k-point, among the states within 0.1 eV of the edge.", "Spin–orbit coupling on its heavy atoms can change the masses markedly.", "Coordinates of k are in the reciprocal axes of the conventional cell.", "The remaining notes are on the crystal's structure and ground state.", "The gap in r²SCAN+rVV10 is typically 20 to 30% too narrow, by our tests."], "caution": "The crystal's structure or ground state is in some doubt; see the notes after the results.", "values": {"electron_mass_mₑ": 0.36, "electron_masses_by_direction_mₑ": {"at 4° from [10−1]": 0.18, "along b": 0.56, "at 17° from [101]": 0.87}, "electron_density_of_states_mass_mₑ": 0.63, "effective_density_of_conduction_states_at_300_K_per_cm3": 1.3e+19, "conduction_bottom_at": "near k = (0.06, 0, 0.04)", "distance_to_the_next_conduction_band_eV": 0.91, "hole_mass_mₑ": 1.5, "hole_masses_by_direction_mₑ": {"at 8° from the normal to the bc plane": 0.84, "at 8° from c": 1.6, "along b": 4.6}, "hole_density_of_states_mass_mₑ": 2.0, "effective_density_of_valence_states_at_300_K_per_cm3": 7e+19, "valence_top_at": "zone-boundary point k = (0, 0, 0.5)", "distance_to_the_next_valence_band_eV": 0.35}, "structure": {"cell": {"a": 5.088, "b": 6.443, "c": 6.415, "beta": 91.48}, "sites": [["Au", "2a", 0, 0, 0], ["In", "2b", 0, 0.7433, 0.5], ["Se", "4c", 0.1688, 0.4384, 0.2577]], "relaxed_in": "r²SCAN+rVV10", "starting_structure": "a calculated one from the Alexandria database"}, "ground_state": {"method": "r²SCAN+rVV10", "program": "dft", "energy_above_hull_meV_per_atom": 64, "magnetic_order": "none"}, "notes_on_the_results": {"notes": ["The remaining notes are on the crystal's structure and ground state.", "Another structure of this formula, one from OQMD in space group I-42m, lies 49 meV per atom below the crystal."]}, "run_times": {"this_property": ["r²SCAN+rVV10 single point with band energies, 6 runs (4 atoms, 96 k-points): from 7 s (bands at 1 k-point) to 25 s (bands at 320 k-points) on 4 vCPUs (Intel Xeon), summing to 1.8 min.", "BoltzTraP2, band interpolation and Boltzmann transport (4 atoms, 3 bands, 644 irreducible k-points): 9 s on 4 vCPUs (Intel Xeon).", "Together these used 7.7 vCPU-minutes."]}}